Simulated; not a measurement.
{"formula": "SrYSi4N7", "space_group": "P6_3mc", "property": "refractive index and optical absorption", "method": {"name": "r²SCAN by independent particles, moved to HSE06's gap, without excitons, local fields, phonons or spin–orbit coupling", "program": "dft", "known_error": "In our tests on 54 crystals with direct gaps over 1.2 eV, it missed the refractive index measured below the gap by 3% on average, while Abbe numbers were about a quarter too high, and absorption near the edge was often only half the measured."}, "notes": ["The remaining notes are on the crystal's structure and ground state.", "The gap in r²SCAN is typically 20 to 30% too narrow, by our tests."], "structure": {"cell": {"a": 6.017, "c": 9.811}, "sites": [["Sr", "2b", "1/3", "2/3", 0], ["Y", "2b", "1/3", "2/3", 0.3697], ["Si", "2a", 0, 0, 0.4464], ["Si", "6c", 0.1738, 0.8262, 0.6792], ["N", "2a", 0, 0, 0.2557], ["N", "6c", 0.1527, 0.8473, 0.5066], ["N", "6c", 0.4882, 0.5118, 0.7311]], "relaxed_in": "r²SCAN", "starting_structure": "a calculated one from the Materials Project"}, "values": {"refractive_index_at_long_wavelengths": 2.11, "electronic_permittivity": 4.45, "refractive_index_at_589_nm": 2.16, "refractive_index_at_589_nm_by_polarisation": {"across c": 2.15, "along c": 2.16}, "birefringence_at_long_wavelengths": 0.009, "birefringence_at_589_nm": 0.012, "abbe_number": 35, "onset_of_direct_absorption_at_1_per_μm_eV": 4.72, "onset_above_band_gap_eV": 0.56, "onset_of_direct_absorption_at_10_per_μm_eV": 5.31, "direct_absorption_at_589_nm_per_μm": 0, "efficiency_of_an_ideal_solar_cell_0.5_μm_thick_by_direct_absorption_percent": 0.0}, "ground_state": {"method": "r²SCAN", "program": "dft", "energy_above_hull_meV_per_atom": 0, "magnetic_order": "none"}, "notes_on_the_results": {"notes": ["Every transition is moved up by 0.74 eV, which makes the least direct gap 4.32 eV, as in HSE06. The band gap in HSE06 is 4.16 eV, and without phonons nothing is absorbed between the two.", "The transition across r²SCAN's least direct gap, at Γ, is forbidden or nearly so: its Kane energy 2|p|²/m is under 0.01 eV. The first transition at that point whose mean Kane energy is 1 eV or more lies 0.61 eV higher.", "Direct absorption that is under 1 per μm, but can still matter in a thick piece, begins at the least direct gap of 4.32 eV.", "Some polarisation reaches 1 per μm at 4.69 eV, and at 4.90 eV all of them do, a spread of 0.21 eV. By axis, it is first reached at 4.90 eV across c and 4.69 eV along c.", "The onsets share the error of HSE06's gap. In our tests on crystals other than halides to which it gave 4 to 6 eV, HSE06 missed 14 measured band gaps by 0.4 eV on average, nearly always too narrow, and 28 edges of absorption by as much, either way."]}, "run_times": {"this_property": ["HSE06 single point with band energies (26 atoms, 18 k-points, bands at 1 k-point): 25 s on 16 vCPUs (AMD EPYC).", "r²SCAN single point with independent-particle optics, 2 runs (26 atoms, 75 k-points): 18 s (1 k-point for the optics, 63 empty bands) and 3.8 min (90 empty bands) on 4 vCPUs (AMD EPYC).", "Together these used 23 vCPU-minutes."]}}